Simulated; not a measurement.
{"formula": "BaAgAuSiTe4", "space_group": "C2", "property": "orbital make-up of the electronic states", "method": {"name": "r²SCAN+rVV10, with Löwdin's projections of the states", "program": "our DFT code", "known_error": "In our tests on 61 crystals, our DFT code and VASP agreed within 0.05 eV on a centre and 1 point on a share nine times in ten, but another choice of orbitals often changes a share by 10 to 60% of itself, and typically moves a centre by 0.1 eV, or by 0.3 for an early metal's d and 0.7 for a metal's p."}, "notes": ["Our DFT code projects the states on free atoms' orbitals, made orthogonal by Löwdin's method, and our own script averages over energy, so counts and shares are approximate.", "A shell's centre is the mean energy of the middle 80% of its filled states, over all its element's atoms, and its marks are the means around their 10% and 90% points. Its count includes its share of the bonds, so a formally empty shell has one too.", "The shares of the highest filled and the lowest empty state are means over any states that are degenerate with them. Those within 0.3 eV can differ, since a flatter band nearby can outweigh that state.", "The rest of the states lies in shells that aren't named, such as most elements' outer s, or in no orbital, as between the atoms. Most metals' empty p shells aren't projected on, so their neighbours' counts and shares take in part of that weight.", "The empty d shell of Ba is projected on for the shares, and not for the counts.", "The d shell of Ba is wide enough to take in part of the neighbours' states, so its weight in the filled states can be too high.", "These states are calculated without spin–orbit coupling, which would split Au 5d, Ba 5p and Te 5p.", "The remaining notes are on the crystal's structure and ground state.", "r²SCAN+rVV10 puts Cu's and Ag's filled d levels too high, so such a compound's gap is typically 0.6 to 1.1 eV too narrow, and can close."], "structure": {"cell": {"a": 10.66, "b": 8.776, "c": 7.334, "beta": 131.82}, "sites": [["Ag", "2a", 0, 0, 0], ["Ba", "2b", 0, 0.6621, 0.5], ["Au", "2a", 0, 0.3273, 0], ["Si", "2b", 0, 0.1592, 0.5], ["Te", "4c", 0.1858, 0.3233, 0.8836], ["Te", "4c", 0.1899, -0.0048, 0.494]], "relaxed_in": "r²SCAN+rVV10", "starting_structure": "a calculated one from the Open Quantum Materials Database"}, "values": {"filled_shells": {"Ag 4d": {"electrons_per_atom": 9.9, "centre_eV": -4.46, "lower_mark_eV": -5.3, "upper_mark_eV": -3.1}, "Ba 5p": {"electrons_per_atom": 6.0, "centre_eV": -14.2, "lower_mark_eV": -14.3, "upper_mark_eV": -13.7}, "Au 5d": {"electrons_per_atom": 9.7, "centre_eV": -4.17, "lower_mark_eV": -5.4, "upper_mark_eV": -2.6}, "Si 3p": {"electrons_per_atom": 2.5, "centre_eV": null, "lower_mark_eV": null, "upper_mark_eV": -2.8}, "Te 5s": {"electrons_per_atom": 1.8, "centre_eV": -11.71, "lower_mark_eV": -13.1, "upper_mark_eV": -7.1}, "Te 5p": {"electrons_per_atom": 4.6, "centre_eV": -3.19, "lower_mark_eV": -6.0, "upper_mark_eV": -1.5}}, "shares_within_0.3_eV_of_the_valence_band_top_percent": {"Te 5p": 55, "Ag 4d": 9, "Au 5d": 8, "Ba 5d": 4, "Si 3p": 2, "Te 5s": 1, "the rest": 21}, "shares_within_0.3_eV_of_the_conduction_band_bottom_percent": {"Te 5p": 41, "Ba 5d": 16, "Au 5d": 5, "Si 3p": 2, "Ag 4d": 1, "Te 5s": 1, "the rest": 34}, "shares_of_the_highest_filled_state_percent": {"Te 5p": 53, "Ba 5d": 9, "Ag 4d": 8, "Au 5d": 5, "Si 3p": 1, "Te 5s": 1, "the rest": 23}, "shares_of_the_lowest_empty_state_percent": {"Te 5p": 40, "Ba 5d": 17, "Au 5d": 6, "Ag 4d": 2, "Si 3p": 2, "Te 5s": 1, "the rest": 33}}, "ground_state": {"method": "r²SCAN+rVV10", "program": "our DFT code", "energy_above_hull_meV_per_atom": 33, "magnetic_order": "none"}, "notes_on_the_results": {"notes": ["Part of Si 3p lies far down, among the s bands, which pull its lower mark down to −11.9 eV, and can pull its centre too, which comes out at −5.83 eV, so neither is given as a value.", "Energies are from the valence-band top, and states are counted down to −12 eV, or −17 for Ba 5p, Si 3p, Te 5s and Te 5p. A shell may have gaps between its marks, so its centre is a mean and needn't be a level. Weight in a distant band can pull a mark far out, and the centre too.", "The highest energy at which Ba 5p holds most of the states is −14.09 eV, and the next band begins 0.65 eV above that."]}, "run_times": {"this_property": ["Our DFT code, r²SCAN+rVV10 single point with density of states, 2 runs (8 atoms, 6×6×6 k-mesh, 10×10×10 k-mesh for the density of states): 62 to 65 s each on 16 vCPUs (AMD EPYC).", "Of these, the runs added for the analysis of the shells (methods run: r²SCAN+rVV10) used 17 vCPU-minutes.", "Of these, the runs added for the analysis of the band edges (methods run: r²SCAN+rVV10) used 17 vCPU-minutes.", "A calculation may also rest on runs that weren't added for it."]}}